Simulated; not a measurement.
{"formula": "InGaN2", "space_group": "I-42d", "property": "piezoelectric response", "method": {"name": "r²SCAN, from the Berry phases and stresses of strained cells, the Born charges and the vibrations at Γ, at 0 K", "program": "dft", "known_error": "In our tests of r²SCAN on three crystals like wurtzite, d₃₃ was 2 to 20% from the measured one, and a soft crystal's coefficients, or those whose electrons' and atoms' parts largely cancel, can be much further off."}, "notes": ["The coefficients are the independent ones of one domain, in Voigt's notation, with x along a and y in the plane of a and b. e is for a held strain, and d for a free crystal."], "structure": {"cell": {"a": 4.771, "c": 9.364}, "sites": [["In", "4a", 0, 0, 0], ["Ga", "4b", 0, 0, 0.5], ["N", "8d", 0.2863, 0.25, 0.125]], "relaxed_in": "r²SCAN", "starting_structure": "a calculated one from the Alexandria database"}, "values": {"largest_longitudinal_e_C_per_m2": 0.62, "largest_longitudinal_d_pC_per_N": 2.7, "largest_shear_d_pC_per_N": 5.2, "size_of_hydrostatic_d_pC_per_N": 0.0, "largest_longitudinal_g_mV_m_per_N": 24.7, "largest_thickness_coupling_k2_percent": 1.1, "largest_shear_thickness_coupling_k2_percent": 2.4, "largest_clamped_film_e31f_C_per_m2": 0.59, "largest_harvesting_figure_GPa": 3.2, "e_C_per_m2": {"e14": 0.51, "e36": 0.59}, "d_pC_per_N": {"d14": 4.4, "d36": 5.2}, "elastic_constants_GPa": {"C11": 231, "C12": 136, "C13": 137, "C33": 215, "C44": 117, "C66": 113}}, "ground_state": {"method": "r²SCAN", "program": "dft", "energy_above_hull_meV_per_atom": 33, "magnetic_order": "none"}, "notes_on_the_results": {"notes": ["The longitudinal e is largest in size along (x, y, z) = (0.58, 0.58, 0.58), at +0.62 C/m². Of that, −0.99 comes from the electrons with the atoms held, and +1.61 from the atoms' shifts, to which the vibration at 498 cm⁻¹ (87% N, by kinetic energy) gives +0.91.", "A plate's most nearly longitudinal thickness vibration has a coupling k² of up to 1.1%, with the plate's normal along (x, y, z) = (0.58, 0.58, 0.58). Along it, the static permittivity with the cell held is 12.1, and the stiffness against stretching is 321 GPa. A shear thickness vibration's k² is up to 2.4%, with the normal along (x, y, z) = (0.71, 0.00, 0.70). Its motion is along (x, y, z) = (0.00, 1.00, 0.00), with an e of 0.55 C/m² in size and a stiffness at zero field of 115 GPa. The static permittivity along that normal is 12.1.", "In a film that its substrate holds in the plane, the transverse coefficient e₃₁,f, which is the charge on its faces for a stretch in the plane, is up to 0.59 C/m² in size, with the film's normal along c. With that normal, e₃₁,f is −0.59 C/m² for a stretch along (x, y, z) = (0.71, −0.71, 0.00), against +0.59 for one across that. Of the −0.59, +0.87 comes from the electrons with the atoms held, and −1.46 from the atoms' shifts, to which the vibration at 486 cm⁻¹ (86% N, by kinetic energy) gives −1.26. The harvesting figure e₃₁,f²/ε is up to 3.2 GPa, with the normal along c, where the film's relative permittivity is 12.3.", "In size, the largest longitudinal d is 2.7 pC/N, along (x, y, z) = (0.58, 0.58, 0.58). The largest voltage coefficient g of a plate with electrodes on its faces, which is d over the free crystal's permittivity, both along its normal, is 24.7 mV m/N, along (x, y, z) = (0.58, 0.58, 0.57). The largest shear coefficient of any cut is 5.2 pC/N in size, with the field along c, and the shear in the plane normal to the field. The crystal isn't polar, so an equal pressure on all sides gives no polarisation.", "The remaining notes are on the crystal's structure and ground state.", "At its size, the gap in r²SCAN is typically 20 to 40% too narrow, by our tests, and can be under half the real one."]}, "run_times": {"this_property": ["r²SCAN DFPT Γ-point phonons, permittivity and Born charges with their ground state (8 atoms, 400 k-points, further k-points of its own for the field's response): 30 s on 16 vCPUs (AMD EPYC).", "r²SCAN single point with Berry-phase polarisation, 3 runs (8 atoms, 10×10×10 k-mesh): 37 to 51 s each on 4 vCPUs (AMD EPYC), summing to 2.2 min.", "r²SCAN single point with Berry-phase polarisation, 2 runs (8 atoms, 10×10×10 k-mesh): 26 to 28 s each on 16 vCPUs (AMD EPYC).", "Together these used 31 vCPU-minutes."]}}